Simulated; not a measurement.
{"formula": "Cu2MnSiS4", "space_group": "Pmn2_1", "property": "orbital make-up of the electronic states", "method": {"name": "r²SCAN, with Löwdin's projections of the states", "program": "our DFT code", "known_error": "In our tests on 61 crystals, our DFT code and VASP agreed within 0.05 eV on a centre and 1 point on a share nine times in ten, but another choice of orbitals often changes a share by 10 to 60% of itself, and typically moves a centre by 0.1 eV, or by 0.3 for an early metal's d and 0.7 for a metal's p."}, "notes": ["Our DFT code projects the states on free atoms' orbitals, made orthogonal by Löwdin's method, and our own script averages over energy, so counts and shares are approximate.", "A shell's centre is the mean energy of the middle 80% of its filled states, over all its element's atoms, and its marks are the means around their 10% and 90% points. Its count includes its share of the bonds, so a formally empty shell has one too.", "Energies are from the valence-band top, and states are counted down to −12 eV, or −17 for Si 3p and S 3p. A shell may have gaps between its marks, so its centre is a mean and needn't be a level. Weight in a distant band can pull a mark far out, and the centre too.", "The shares of the highest filled and the lowest empty state are means over any states that are degenerate with them. Those within 0.3 eV can differ, since a flatter band nearby can outweigh that state.", "The rest of the states lies in shells that aren't named, such as most elements' outer s, or in no orbital, as between the atoms. Most metals' empty p shells aren't projected on, so their neighbours' counts and shares take in part of that weight.", "The remaining notes are on the crystal's structure and ground state.", "r²SCAN can choose the wrong magnetic order, or give one to a crystal that really has none."], "caution": "The crystal's structure or ground state is in some doubt; see the notes after the results.", "structure": {"cell": {"a": 7.491, "b": 6.379, "c": 6.159}, "sites": [["Cu", "4b", 0.2485, 0.1764, 0], ["Mn", "2a", 0, 0.3439, 0.4912], ["Si", "2a", 0, 0.6761, 0.9909], ["S", "2a", 0, 0.3569, 0.8838], ["S", "2a", 0, 0.6904, 0.3389], ["S", "4b", 0.2311, 0.8364, 0.8696]], "relaxed_in": "r²SCAN", "starting_structure": "a calculated one from the Materials Project"}, "values": {"filled_shells": {"Cu 3d": {"electrons_per_atom": 9.8, "centre_eV": -1.72, "lower_mark_eV": -3.8, "upper_mark_eV": -0.6}, "Mn 3d": {"electrons_per_atom": 5.3, "centre_eV": -3.21, "lower_mark_eV": -4.9, "upper_mark_eV": -1.6}, "Si 3p": {"electrons_per_atom": 2.2, "centre_eV": null, "lower_mark_eV": null, "upper_mark_eV": -2.7}, "S 3p": {"electrons_per_atom": 4.9, "centre_eV": -4.21, "lower_mark_eV": -6.6, "upper_mark_eV": -1.0}}, "shares_within_0.3_eV_of_the_valence_band_top_percent": {"Cu 3d": 49, "S 3p": 41, "Mn 3d": 6, "Si 3p": 1, "the rest": 4}, "shares_within_0.3_eV_of_the_conduction_band_bottom_percent": {"Mn 3d": 69, "S 3p": 7, "Si 3p": 4, "Cu 3d": 2, "the rest": 18}, "shares_of_the_highest_filled_state_percent": {"Cu 3d": 48, "S 3p": 43, "Mn 3d": 6, "the rest": 2}, "shares_of_the_lowest_empty_state_percent": {"Mn 3d": 63, "S 3p": 9, "Si 3p": 5, "Cu 3d": 3, "the rest": 20}}, "ground_state": {"method": "r²SCAN", "program": "our DFT code", "energy_above_hull_meV_per_atom": 0, "magnetic_order": "antiferromagnetic"}, "notes_on_the_results": {"notes": ["Part of Si 3p lies far down, among the s bands, which pull its lower mark down to −14.1 eV, and can pull its centre too, which comes out at −7.93 eV, so neither is given as a value.", "The remaining notes are on the crystal's structure and ground state.", "Without a U, the gap in r²SCAN of a compound with moments on an open d shell can be several times too narrow."]}, "run_times": {"this_property": ["Our DFT code, r²SCAN single point with density of states (32 atoms, 36 k-points, 324-point k-mesh for the density of states, spin-polarised): 3.5 min on 16 vCPUs (AMD EPYC)."]}}